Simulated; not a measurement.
{"formula": "NdAsO4", "space_group": "I4_1/a", "property": "dielectric response", "method": {"name": "r²SCAN perturbation theory, at 0 K", "program": "our DFT code", "known_error": "In our tests against measurements, in r²SCAN, electronic permittivities of main-group and closed-shell compounds were typically 4% too high (65 crystals), and static ones under 20 were 4% off (85, mostly measured at room temperature); in oxides with 4f in the core, three electronic ones were within 7% and four static ones under 30 were 1 to 22% off."}, "notes": ["The indices and the reflectance, at normal incidence, hold well below the gap and above the vibrations, and the polarisability is by Clausius and Mossotti's relation. A single permittivity is a mean over directions, and the single index and the reflectance follow from the mean electronic permittivity. The principal indices are listed lowest first, and the birefringence is their spread.", "Tensors have x along a and y in the plane of a and b, and a Born tensor is that of the atom at its site's listed position, with a row for each direction of the field.", "The listed frequencies are harmonic, at Γ and transverse, with each degenerate set given once. Stability away from Γ wasn't calculated.", "The remaining notes are on the crystal's structure and ground state.", "Nd is calculated as trivalent, with its 4f electrons held in the core, so their moment and levels are left out. Its PAW file is pslibrary's, regenerated with an added f projector that was set by agreement with VASP.", "The gap in r²SCAN is usually too narrow, but the 4f levels that are left out, above all Pr's and Tb's, can really lie inside a wide gap, and make the real one narrower still."], "values": {"static_permittivity": 12.3, "electronic_permittivity": 3.7, "ionic_permittivity": 8.55, "refractive_index": 1.92, "principal_refractive_indices": [1.907, 1.934, 1.934], "birefringence": 0.027, "reflectance_below_the_gap": 0.1, "electronic_polarisability_Å3_per_formula_unit": 8.63, "static_permittivity_tensor": [[13.3, 0, 0], [0, 13.3, 0], [0, 0, 10.2]], "electronic_permittivity_tensor": [[3.74, 0, 0], [0, 3.74, 0], [0, 0, 3.64]], "born_charges_e": [{"site": "Nd", "mean": 4.18, "tensor": [[4.19, -0.04, 0], [0.04, 4.19, 0], [0, 0, 4.16]]}, {"site": "As", "mean": 3.93, "tensor": [[4.06, 0.09, 0], [-0.09, 4.06, 0], [0, 0, 3.66]]}, {"site": "O", "mean": -2.03, "tensor": [[-1.89, 0.52, 0.01], [0.54, -2.24, 0.53], [-0.05, 0.56, -1.95]]}], "infrared_active_frequencies_cm-1": [152, 181, 243, 311, 391, 469, 770, 784], "permittivity_that_each_adds": [4.18, 1.07, 0.6, 0.6, 0.99, 0.28, 0.22, 0.6], "other_optical_frequencies_cm-1": [120, 136, 183, 212, 231, 287, 298, 355, 379, 438, 469, 478, 788, 791, 825, 833], "highest_polar_longitudinal_frequency_cm-1": 890}, "structure": {"origin_choice": 2, "cell": {"a": 5.121, "c": 11.634}, "sites": [["Nd", "4a", 0, 0.25, 0.125], ["As", "4b", 0, 0.25, 0.625], ["O", "16f", 0.1351, 0.004, 0.7024]], "relaxed_in": "r²SCAN", "starting_structure": "a calculated one from the Materials Project"}, "ground_state": {"method": "r²SCAN", "program": "our DFT code", "energy_above_hull_meV_per_atom": 0, "magnetic_order_without_4f_moments": "none"}, "notes_on_the_results": {"notes": ["Of the 8.55 that the ions add to the mean permittivity, 4.18 comes from the vibration at 152 cm⁻¹ (kinetic energy 66% O and 28% Nd), 1.07 from that at 181 cm⁻¹ (48% Nd, 34% As and 17% O) and 0.99 from that at 391 cm⁻¹ (75% O and 25% As). The polar vibrations' mean frequency, weighted by what each adds and taken over inverse squares, is 189 cm⁻¹.", "The lowest optical vibration's kinetic energy is 85% Nd, and the highest one's 100% O.", "The structure's symmetry forbids piezoelectricity."]}, "run_times": {"this_property": ["Our DFT code, r²SCAN DFPT Γ-point phonons, permittivity and Born charges with their ground state (12 atoms, 75 k-points, 144-point k-mesh for the field's response in a reduced basis, 384-point k-mesh for the sum of the electric susceptibility): 8.8 min on 4 vCPUs (Intel Xeon 6975P-C)."]}}